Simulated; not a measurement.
{"formula": "Mg2Co3MnS8", "space_group": "R-3m", "property": "electric field gradients and quadrupole couplings", "method": {"name": "r²SCAN", "program": "dft", "known_error": "In our tests on 74 crystals, none a known magnet or with a U, 83 quadrupole couplings lay typically 10% from the measured ones, but small ones can be far off, and in four salts with nearly degenerate d orbitals Fe's Mössbauer splittings were mostly 1.6 to 3 times too large."}, "notes": ["The gradients are for atoms at rest. Vzz is the tensor's principal value of largest size. A coupling is the size of eQVzz/h, for the isotope's tabulated quadrupole moment Q (Stone, IAEA, INDC(NDS)-0833, 2021). A site's number counts its element's sites in the structure's order.", "The gradients are those of the magnetic state, whose order, uneven filling of the orbitals or slight distortion can give a site a gradient or an asymmetry that the structure's symmetry forbids. Where it makes a site's atoms differ, the largest is given. An NQR line leaves out the hyperfine field of that order, which would split it.", "The remaining notes are on the crystal's structure and ground state.", "Without a U, r²SCAN can turn an insulating sulfide or selenide with moments into a metal, as r²SCAN did GaV₄S₈ in our tests, though most such metals had no gap in HSE06 either.", "r²SCAN can give a metal moments that are too large, or that the real one lacks, and can choose the wrong order."], "caution": "Some of these results are doubtful; see the notes after them.", "values": {"sites": {"Mg": {"Vzz_1e21_V_per_m2": -0.16, "asymmetry": 0.0, "isotope": "25Mg", "quadrupole_coupling_size_MHz": 0.776, "highest_NQR_line_MHz": 0.233}, "Co": {"Vzz_1e21_V_per_m2": 2.0, "asymmetry": 0.52, "Vzz_axis": "at 87° to its shortest bond (to S)", "isotope": "59Co", "quadrupole_coupling_size_MHz": 20.3, "highest_NQR_line_MHz": 4.23}, "Mn": {"Vzz_1e21_V_per_m2": -1.83, "asymmetry": 0.0, "isotope": "55Mn", "quadrupole_coupling_size_MHz": 14.6, "highest_NQR_line_MHz": 4.38}, "S1": {"Vzz_1e21_V_per_m2": -2.3, "asymmetry": 0.0, "isotope": "33S", "quadrupole_coupling_size_MHz": 3.86, "highest_NQR_line_MHz": 1.93}, "S2": {"Vzz_1e21_V_per_m2": -4.47, "asymmetry": 0.46, "isotope": "33S", "quadrupole_coupling_size_MHz": 7.5, "highest_NQR_line_MHz": 3.88}}}, "structure": {"cell": {"a": 6.977, "c": 17.209}, "sites": [["Mg", "6c", 0, 0, 0.3757], ["Co", "9d", 0.5, 0, 0.5], ["Mn", "3a", 0, 0, 0], ["S", "6c", 0, 0, 0.2328], ["S", "18h", 0.1492, 0.8508, 0.0942]], "relaxed_in": "r²SCAN", "starting_structure": "a calculated one from the Materials Project"}, "ground_state": {"method": "r²SCAN", "program": "dft", "energy_above_hull_meV_per_atom": 99, "magnetic_order": "ferromagnetic"}, "notes_on_the_results": {"notes": ["By Löwdin's projections, Co's d orbitals hold 7.71 electrons, and dxy + dx²−y² − (dxz + dyz)/2 − dz² is +0.02, with z along the axis of Vzz. These counts move charge from anions to cations, so they compare only between sites with like neighbours, and to about 0.03 electron. A positive imbalance makes Vzz more positive, but uneven p orbitals, which aren't counted, often outweigh it.", "At Mg, Mn, S1 and S2, a coarser mesh of k-points may change the gradient by up to a quarter, or by 0.04 × 10²¹ V/m² where it is small."]}, "run_times": {"this_property": ["r²SCAN single point with electric field gradients, 2 runs (14 atoms, spin-polarised): 26 s (7×7×7 k-mesh) and 43 s (9×9×9 k-mesh) on 16 vCPUs (AMD EPYC).", "r²SCAN single point (14 atoms, 8×8×8 k-mesh, spin-polarised): 47 s on 16 vCPUs (AMD EPYC).", "Together these used 31 vCPU-minutes."]}}